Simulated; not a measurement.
{"fragment": "O", "formula": "O", "face": "Ir(100)", "about": "Part of a network of reactions for the thermal atomic layer deposition of Ir on itself. The slab was cut from the crystal at rev-vdW-DF2's lattice (a = 3.859 Å), and is 7.7 Å thick, with its lowest 60% of atoms held. In rev-vdW-DF2 its surface energy is 22% above that of the lowest face that was tried, (111). In rev-vdW-DF2's tests of this slab with Cl, CO and an adatom, a finer k-mesh than the energies' moved an energy of adsorption by up to 0.009 eV (0.5%), a wider cell (where the site was the same) by 0.02 eV (0.9%), and more held layers by 0.06 eV (3.3%), where the percentages are of those energies' mean size. This face is as it was cut. A real clean Ir(100) takes on a denser, nearly hexagonal top layer, which many adsorbates undo, and which wasn't calculated.", "method": "Plane-wave PAW DFT. rev-vdW-DF2 made the structures and vibrations, from starts that learned potentials proposed, and r²SCAN+rVV10, optB88-vdW and RPBE are single points on those structures. optB88-vdW is close kin to rev-vdW-DF2, so their agreement shows little, and RPBE has no dispersion, so it binds large fragments too weakly. A star marks what is adsorbed. Each fragment is alone in its cell on a clean face, where a film that grows is crowded and rough. Energies are electronic, with no zero-point energy unless they say so. The slab is Ir80, with its lowest 48 atoms held, in a cell of 1.19 nm² by 22.5 Å, with a dipole correction. Its k-mesh is 2×2 shifted for structures and 3×3 shifted for energies, which are extrapolated from a Gaussian smearing of 0.2 eV. Each energy had a search for lower electronic states. rev-vdW-DF2's also tested for a magnet, and the other methods have spin only where it found one. Free molecules and solids were relaxed in rev-vdW-DF2 too, in cells and meshes of their own, and each method has one cutoff for them and the slab. Atoms count as bonded within 1.22 times the sum of their covalent radii plus 0.1 Å, and hollows of different stacking aren't told apart. Wavenumbers are with the slab held still, so by the reduced mass the stretch of a bond to one of its atoms is too low, by up to about half where that atom is much the lighter.", "search": "The learned potential PET-MAD relaxed 32 starts, which were made by docking it at random sites. Another learned potential relaxed 48 more starts. DFT relaxed 3 of the proposed structures.", "known_errors": ["Against 9 binding energies of H, O and small molecules on Ru, Rh and Ir, derived from measurements, the mean absolute error was 0.33 eV (29% of the mean size) in rev-vdW-DF2, 0.49 (43%) in r²SCAN+rVV10, 0.33 (29%) in optB88-vdW and 0.29 (25%) in RPBE. In rev-vdW-DF2, all of them were too strong. RPBE's error is mostly that of NH₃ and two alkanes, which it binds too weakly or not at all. In rev-vdW-DF2, 7 differences between them of over 0.2 eV (0.61 on average) were 25% off, and 100% had the right sign. So rev-vdW-DF2 missed our pass mark (0.2 eV and 25%, with differences under 50% off and 85% right in sign). Trends between faces are barely tested. No measured case had a halogen, a precursor or a large ligand, or was on Mo or a compound.", "A random 75 early fragments were searched again, about three times as hard and from another seed. In rev-vdW-DF2 that found a state over 0.1 eV lower (3% of a mean formation energy) in 6 of them, by at most 0.8 eV. The larger ones among them had had about 50 to 65 starts on PET-MAD, where later ones have 112."], "formation_energy_eV": {"reaction": "H2O(g) → O* + H2(g)", "rev-vdW-DF2": 0.31, "r²SCAN+rVV10": 0.3, "optB88-vdW": 0.24, "RPBE": 0.67, "range": "0.43 eV, 113% of their mean size (0.07 eV without RPBE)", "signs": "agree"}, "in_rev-vdW-DF2": {"bonded": "O to 2 Ir", "bonds_to_the_slab_Å": {"O1–Ir(s)": [1.92, 1.92]}, "bader_charge_e": -0.73, "work_function_eV": {"clean": 5.81, "with_it": 5.88}, "d_band_centre_of_the_bonded_atoms_when_clean_eV": -2.02, "largest_move_of_a_slab_atom_Å": 0.15, "wavenumbers_cm-1": "159 438 526", "poses_and_their_eV_above_it_on_the_structures_mesh": [["O to 2 Ir", 0.0], ["O to 3 Ir", 0.32]], "structure_Å": "O1 0.00 0.00 1.38; Ir(s) 1.45 0.00 0.12; Ir(s) -1.45 0.00 0.12"}, "run_times": ["a search for a fragment's poses with the learned potential PET-MAD (81 atoms): 40 s on 16 vCPUs (AMD EPYC).", "relaxations with a learned potential, and not DFT (81 atoms): 3 s on one shared H100.", "rev-vdW-DF2 relaxation of a slab, 4 runs (80 to 81 atoms): 58 to 370 s each on 16 vCPUs (AMD EPYC, Intel Xeon).", "rev-vdW-DF2 single point on a slab, with a search for lower electronic states, 3 runs (80 to 81 atoms): 42 to 473 s each on 16 vCPUs (AMD EPYC, Intel Xeon).", "r²SCAN+rVV10 single point on a slab, with a search for lower electronic states, 2 runs (80 to 81 atoms): 154 to 184 s each on 16 vCPUs (AMD EPYC).", "optB88-vdW single point on a slab, with a search for lower electronic states, 2 runs (80 to 81 atoms): 99 to 168 s each on 16 vCPUs (Intel Xeon).", "RPBE single point on a slab, with a search for lower electronic states, 2 runs (80 to 81 atoms): 42 to 84 s each on 16 vCPUs (AMD EPYC, Intel Xeon).", "rev-vdW-DF2 force constants of an adsorbate by finite differences in the DFT code (81 atoms): 223 s on 16 vCPUs (Intel Xeon)."]}